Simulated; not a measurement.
{"material": "amorphous SiO₂/largely crystalline HfO₂ with an oxide layer of 75% Y and 25% Sc", "family": "dipole layers between amorphous silica and largely crystalline hafnia", "design": {"dopant": "Y", "codopant": "Sc", "share": 25}, "added_cations_1e14_per_cm2": {"Sc": 1.81, "Y": 5.44}, "method": "Learned potentials made this structure. NEP89 quenched the two films, and PET-MAD relaxed them, and then, with every mass set to 25 u, melted the middle of the stack at 5000 K, held it at 3200 K for 4.5 ps, cooled it to 1400 K in 9 ps and then to 100 K, and relaxed it. r²SCAN at 500 eV (PAW, Γ point, dipole correction) then relaxed it for up to 12 steps, towards 0.12 eV/Å. Atoms tagged 0 stayed where the potentials put them, and those tagged 2 moved as one body. The undoped stacks' and crystalline oxides' values were calculated beforehand in the DFT code, with the same PAW files. A threshold shift is the vacuum step of a blank, which is the same stack with a layer of HfO₂, less this stack's.", "check_against_measurements": "This method missed its check: for six elements, differences between mean shifts were 0.32 V off, where 0.25 was allowed and predicting no change gives 0.44. That supports a large change's direction, and not its size. The other quantities are unchecked. Measured with Sc alone, in other stacks: −0.05 V for a whole film of its oxide, with fixed charge taken out (Adachi et al., ECS Transactions 11(4), 157, 2007). Measured with Y alone, in other stacks: −0.14 V for 0.1 nm of its oxide, and −0.22 V for 0.7 nm (Zheng et al., IEEE Transactions on Electron Devices, 2022).", "limits": "There is no silicon channel, gate metal or fixed charge, and the layer was put at the interface by hand. The potentials have no explicit long-range electrostatics. PET-MAD's energies favour large dipoles more than r²SCAN's do, so it probably exaggerates differences between layers. The slab's free faces can set its gap. The melt's height is fixed by an assumed volume for each oxide, which the added thickness mostly repeats.", "note": "This is one small glass. Its step scatters from glass to glass by 0.6 to 1.2 V, depending on the layer, so only the mean of many is a prediction. A state's shares are as the DFT code divides it among the atoms, and another division would give other shares.", "zero_of_the_shifts": "The blank only adds HfO₂ to HfO₂, which should shift nothing, yet its vacuum step lies 0.26 ± 0.05 V from that of the stack with no layer, for an unknown cause. So the zero of these shifts is unsure by about that much, and those from the blank were mostly more negative than the measured ones.", "threshold_shift_of_all_cells_V": {"mean": -0.371, "standard_error": 0.071, "cells": 128, "mean_from_the_stack_with_no_layer": -0.106}, "r2SCAN": {"vacuum_step_hafnia_less_silica_eV": -2.281, "slab_gap_eV": 3.359, "highest_filled_state_shares": {"O": 0.95, "Si": 0.03, "Hf": 0.0, "Sc": 0.0, "Y": 0.01}, "lowest_empty_state_shares": {"O": 0.47, "Si": 0.0, "Hf": 0.52, "Sc": 0.0, "Y": 0.01}, "threshold_shift_V": 0.606, "largest_force_left_eV_per_angstrom": 0.331, "dopants": {"Sc": {"effective_coordination_number": 4.8, "oxygen_bond_angstrom": 2.057, "share_of_its_oxygens_on_Si": 0.2, "share_of_its_oxygens_on_Hf": 0.9}, "Y": {"effective_coordination_number": 4.87, "oxygen_bond_angstrom": 2.224, "share_of_its_oxygens_on_Si": 0.3, "share_of_its_oxygens_on_Hf": 0.78}}, "Si_O_Si_bridges": 42, "oxygens_on_one_Si": 13, "O_O_bonds": 0}, "structure_from_the_learned_potentials": {"cell_angstrom": [10.5, 10.5, 29.0], "elements": "O O O Si O O O Si Si Si O O O O Si O O O O O O O O O O Si Si O O O Si Si O Si O O Si O O O Si Si Si O Si O O Si O O O O O O O O Si O Si O O Si Si O Si O Si Si O Si O O O Hf O O Hf O O Hf O O O Hf O O Hf Hf Hf O O Hf Hf O O O Hf Hf O O O O O O O Hf O Hf Hf Hf O O O O O O O Hf O O Hf O O Hf O Hf O O O Hf Hf O Hf O O O O O O O O Hf Hf O Sc O O O O O Y Y O Sc Y O Y O O O Y Y O O", "tags": "10011101101011011000001010011010111000100000101001110010001011000011011122122111111212222111221121222212211112121222111122112111111121211222212111111111111111111111", "positions_angstrom": [[8.723, 10.051, 11.721], [8.244, 7.063, 5.057], [1.873, 1.411, 6.876], [1.722, 3.651, 14.34], [2.835, 4.757, 14.876], [2.319, 6.54, 10.109], [1.326, 9.439, 7.145], [6.991, 6.118, 10.792], [9.909, 2.697, 9.505], [7.905, 9.722, 8.352], [5.785, 2.987, 10.05], [9.821, 8.393, 6.335], [7.619, 7.638, 11.148], [2.092, 2.237, 15.12], [4.308, 3.884, 6.265], [1.911, 0.667, 11.721], [3.554, 4.109, 10.368], [9.495, 9.501, 8.682], [7.973, 9.884, 5.142], [5.726, 4.216, 5.542], [7.394, 2.097, 5.409], [3.8, 10.243, 7.37], [7.51, 1.69, 12.677], [7.485, 3.846, 7.458], [7.435, 5.854, 9.268], [7.238, 3.66, 5.846], [0.405, 1.994, 6.625], [0.788, 2.694, 10.372], [7.502, 5.384, 12.109], [1.698, 5.361, 7.612], [2.842, 5.84, 16.32], [2.68, 9.256, 7.993], [1.852, 3.2, 12.765], [3.005, 10.156, 11.006], [8.834, 1.787, 10.321], [7.784, 0.582, 7.472], [1.443, 4.853, 6.082], [3.001, 4.612, 5.571], [5.359, 6.07, 10.766], [8.394, 4.509, 5.067], [8.338, 4.94, 8.316], [3.43, 1.327, 7.266], [1.965, 6.646, 8.551], [0.536, 7.417, 8.608], [7.362, 9.247, 11.25], [4.382, 4.26, 7.869], [9.371, 4.202, 9.326], [0.031, 8.687, 7.738], [7.431, 8.528, 7.314], [2.442, 9.757, 9.525], [4.398, 0.389, 11.149], [6.39, 9.319, 12.534], [0.649, 3.451, 5.989], [0.347, 5.81, 5.278], [7.038, 9.757, 9.728], [4.195, 2.248, 6.178], [9.213, 5.822, 5.593], [9.158, 5.789, 7.22], [4.242, 5.105, 11.462], [9.852, 1.128, 5.745], [3.241, 6.065, 12.316], [1.116, 2.069, 11.832], [8.248, 0.815, 5.918], [3.086, 7.684, 7.932], [8.273, 8.459, 5.898], [10.147, 2.132, 8.021], [2.318, 7.21, 11.6], [4.458, 3.318, 9.222], [3.798, 1.894, 8.738], [8.814, 1.186, 11.837], [3.057, 8.684, 11.769], [4.497, 5.816, 16.392], [9.212, 0.992, 21.667], [5.289, 9.829, 22.368], [10.411, 1.254, 17.684], [4.015, 2.686, 23.566], [5.488, 6.15, 22.055], [7.794, 10.282, 18.553], [9.456, 7.977, 21.194], [1.583, 0.9, 19.001], [6.787, 5.15, 18.372], [10.304, 10.038, 19.665], [4.842, 0.814, 14.256], [2.908, 7.712, 23.312], [5.811, 1.06, 16.912], [1.12, 4.362, 21.872], [5.382, 2.616, 22.025], [7.842, 0.95, 23.204], [0.45, 6.359, 21.855], [6.773, 9.53, 15.37], [7.09, 5.296, 14.923], [2.436, 8.967, 16.912], [2.668, 4.365, 23.175], [3.469, 9.667, 23.76], [8.98, 3.835, 21.424], [7.245, 6.672, 20.956], [0.05, 2.561, 22.132], [9.052, 1.301, 19.244], [6.087, 8.098, 22.857], [6.937, 5.937, 23.553], [3.874, 4.27, 21.53], [6.402, 4.335, 21.648], [5.417, 2.866, 19.854], [8.802, 9.471, 23.166], [1.214, 8.307, 22.402], [5.167, 5.1, 14.517], [8.078, 2.973, 19.074], [3.322, 7.74, 19.673], [9.0, 4.746, 15.553], [8.063, 7.571, 22.727], [5.37, 7.113, 14.031], [9.211, 2.62, 23.685], [2.874, 7.131, 17.802], [1.537, 2.695, 23.738], [1.638, 6.121, 23.616], [1.192, 0.704, 22.197], [4.516, 5.983, 19.658], [6.171, 9.572, 17.34], [5.373, 3.178, 15.251], [0.215, 7.912, 17.725], [10.299, 9.8, 21.604], [3.942, 7.74, 21.654], [2.385, 9.464, 19.046], [0.509, 0.998, 15.787], [6.226, 0.007, 23.943], [3.828, 3.828, 19.383], [5.033, 8.558, 18.814], [2.448, 0.676, 17.127], [9.608, 5.291, 17.292], [0.637, 6.091, 18.315], [4.079, 1.762, 15.951], [9.704, 5.886, 19.816], [7.974, 4.263, 23.051], [1.167, 9.649, 15.443], [6.505, 0.888, 21.639], [1.654, 6.602, 20.156], [4.166, 3.171, 17.496], [6.736, 2.702, 23.534], [9.367, 5.996, 23.063], [3.892, 0.89, 21.69], [4.093, 5.978, 23.574], [7.99, 4.873, 19.937], [2.767, 1.086, 23.336], [8.076, 3.004, 16.062], [5.588, 6.646, 17.987], [2.653, 2.324, 19.675], [0.916, 7.34, 12.337], [4.868, 4.173, 12.669], [7.201, 7.815, 17.58], [2.147, 7.143, 15.557], [7.285, 1.259, 14.905], [6.425, 3.131, 17.564], [1.984, 4.905, 17.358], [5.177, 9.228, 14.2], [0.518, 7.826, 14.321], [9.34, 0.65, 14.979], [7.496, 7.053, 13.532], [10.194, 1.685, 12.54], [4.267, 9.221, 16.215], [9.322, 6.651, 14.648], [8.904, 8.298, 18.874], [5.43, 2.036, 11.959], [0.195, 2.133, 20.071], [0.208, 3.997, 14.743]]}, "structure_after_r2SCAN": {"cell_angstrom": [10.5, 10.5, 29.0], "elements": "O O O Si O O O Si Si Si O O O O Si O O O O O O O O O O Si Si O O O Si Si O Si O O Si O O O Si Si Si O Si O O Si O O O O O O O O Si O Si O O Si Si O Si O Si Si O Si O O O Hf O O Hf O O Hf O O O Hf O O Hf Hf Hf O O Hf Hf O O O Hf Hf O O O O O O O Hf O Hf Hf Hf O O O O O O O Hf O O Hf O O Hf O Hf O O O Hf Hf O Hf O O O O O O O O Hf Hf O Sc O O O O O Y Y O Sc Y O Y O O O Y Y O O", "tags": "10011101101011011000001010011010111000100000101001110010001011000011011122122111111212222111221121222212211112121222111122112111111121211222212111111111111111111111", "positions_angstrom": [[8.842, 9.888, 11.642], [8.244, 7.063, 5.057], [1.873, 1.411, 6.876], [1.875, 3.115, 14.344], [2.954, 4.25, 14.824], [2.313, 6.483, 10.103], [1.326, 9.439, 7.145], [7.059, 5.989, 10.802], [9.904, 2.677, 9.498], [7.905, 9.722, 8.352], [5.826, 2.944, 9.969], [9.821, 8.393, 6.335], [7.731, 7.454, 11.256], [2.374, 1.628, 14.829], [4.308, 3.884, 6.265], [1.97, 0.567, 11.696], [3.586, 4.081, 10.351], [9.495, 9.501, 8.682], [7.973, 9.884, 5.142], [5.726, 4.216, 5.542], [7.394, 2.097, 5.409], [3.8, 10.243, 7.37], [7.587, 1.476, 12.606], [7.485, 3.846, 7.458], [7.416, 5.856, 9.242], [7.238, 3.66, 5.846], [0.405, 1.994, 6.625], [0.789, 2.635, 10.354], [7.659, 5.094, 11.982], [1.698, 5.361, 7.612], [2.998, 5.339, 16.217], [2.68, 9.256, 7.993], [1.839, 3.057, 12.734], [3.047, 10.044, 10.995], [8.858, 1.704, 10.29], [7.784, 0.582, 7.472], [1.443, 4.853, 6.082], [3.001, 4.612, 5.571], [5.432, 5.98, 10.856], [8.394, 4.509, 5.067], [8.338, 4.94, 8.316], [3.43, 1.327, 7.266], [1.965, 6.646, 8.551], [0.536, 7.417, 8.608], [7.474, 9.065, 11.247], [4.382, 4.26, 7.869], [9.344, 4.178, 9.346], [0.031, 8.687, 7.738], [7.431, 8.528, 7.314], [2.431, 9.702, 9.532], [4.45, 0.263, 11.067], [6.455, 9.252, 12.461], [0.649, 3.451, 5.989], [0.347, 5.81, 5.278], [7.081, 9.619, 9.75], [4.195, 2.248, 6.178], [9.213, 5.822, 5.593], [9.158, 5.789, 7.22], [4.287, 5.012, 11.486], [9.852, 1.128, 5.745], [3.272, 5.969, 12.318], [1.144, 1.942, 11.768], [8.248, 0.815, 5.918], [3.086, 7.684, 7.932], [8.273, 8.459, 5.898], [10.147, 2.132, 8.021], [2.331, 7.102, 11.603], [4.47, 3.308, 9.196], [3.798, 1.894, 8.738], [8.893, 1.015, 11.76], [3.082, 8.573, 11.77], [4.656, 5.281, 16.291], [9.453, 0.327, 21.455], [5.529, 9.164, 22.156], [10.647, 0.636, 17.469], [4.255, 2.021, 23.354], [5.728, 5.484, 21.844], [8.009, 9.621, 18.349], [9.666, 7.355, 20.988], [1.842, 0.307, 18.802], [6.969, 4.406, 18.205], [10.542, 9.373, 19.45], [4.933, 0.12, 14.213], [3.149, 7.047, 23.1], [6.002, 0.377, 16.698], [1.361, 3.697, 21.661], [5.622, 1.951, 21.813], [8.082, 0.284, 22.992], [0.691, 5.693, 21.643], [6.997, 8.823, 15.16], [7.313, 4.692, 14.964], [2.691, 8.446, 16.733], [2.908, 3.7, 22.963], [3.71, 9.002, 23.549], [9.218, 3.172, 21.211], [7.516, 5.99, 20.704], [0.29, 1.895, 21.92], [9.306, 0.607, 19.037], [6.328, 7.433, 22.645], [7.177, 5.272, 23.341], [4.115, 3.604, 21.318], [6.643, 3.67, 21.436], [5.614, 2.152, 19.661], [9.043, 8.805, 22.954], [1.454, 7.642, 22.191], [5.378, 4.536, 14.497], [8.291, 2.246, 18.938], [3.578, 7.126, 19.473], [9.164, 4.043, 15.671], [8.304, 6.906, 22.515], [5.65, 6.526, 13.917], [9.451, 1.954, 23.473], [2.962, 6.54, 17.634], [1.778, 2.03, 23.526], [1.879, 5.456, 23.404], [1.433, 0.038, 21.985], [4.714, 5.348, 19.433], [6.399, 8.902, 17.118], [5.558, 2.553, 14.966], [0.296, 7.191, 17.519], [10.54, 9.134, 21.392], [4.182, 7.074, 21.442], [2.643, 8.87, 18.868], [0.576, 0.552, 15.529], [6.466, -0.659, 23.731], [4.083, 3.211, 19.191], [5.293, 7.887, 18.619], [2.763, 0.126, 16.982], [9.624, 4.488, 17.54], [0.872, 5.481, 18.247], [4.239, 1.162, 15.758], [10.087, 5.241, 19.828], [8.215, 3.598, 22.839], [1.362, 9.186, 15.368], [6.746, 0.223, 21.427], [1.946, 5.98, 19.984], [4.419, 2.604, 17.302], [6.976, 2.037, 23.322], [9.607, 5.33, 22.851], [4.132, 0.225, 21.478], [4.334, 5.312, 23.362], [8.4, 4.185, 19.59], [3.008, 0.42, 23.124], [8.259, 2.267, 15.947], [5.885, 5.96, 17.832], [2.863, 1.75, 19.492], [0.932, 7.2, 12.358], [4.908, 3.956, 12.585], [7.455, 7.138, 17.359], [2.365, 6.653, 15.391], [7.375, 0.583, 14.668], [6.618, 2.345, 17.483], [2.114, 4.324, 17.188], [5.313, 8.623, 14.012], [0.611, 7.347, 14.398], [9.477, -0.064, 14.758], [7.791, 6.454, 13.634], [10.246, 1.515, 12.5], [4.513, 8.539, 16.065], [9.648, 5.84, 14.704], [9.07, 7.66, 18.729], [5.56, 1.876, 11.787], [0.419, 1.476, 19.859], [0.38, 3.08, 14.995]]}, "run_times": ["melt and quench of 2 cells with the learned potential PET-MAD, 64 runs (164 atoms): 2,374 to 6,176 s each on 4 vCPUs (AMD EPYC, Intel Xeon).", "r²SCAN relaxation, 128 runs (164 atoms): 116 to 1,543 s each on 16 vCPUs (AMD EPYC, Intel Xeon).", "HSE06 single point, 4 runs (164 atoms): 417 to 856 s each on 16 vCPUs (AMD EPYC, Intel Xeon)."]}